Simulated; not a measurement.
{"fragment": "H", "formula": "H", "covered_by": "O*, 18 in the cell, or 11.7 a nm²", "face": "NbSi₂(10-12)", "about": "Part of a network of reactions for the thermal atomic layer deposition of NbSi2 on itself. The slab was cut from the crystal at rev-vdW-DF2's lattice (a = 4.810, c = 6.607 Å), and is 7.6 Å thick, with its lowest 52% of atoms held and Si outermost. In rev-vdW-DF2 it had the lowest surface energy, by only 1 to 3%, of 24 endings of 6 low-index faces that aren't polar, each in its smallest cell, at chemical potentials midway between those of the film's equilibria with its two neighbouring solids. In rev-vdW-DF2's tests of this slab with Cl, CO and an adatom, a finer k-mesh than the energies' moved an energy of adsorption by up to 0.006 eV (0.5%), a wider cell (where the site was the same) by 0.01 eV (1.0%), and more held layers by 0.03 eV (2.5%), where the percentages are of those energies' mean size.", "method": "Plane-wave PAW DFT in our DFT code. rev-vdW-DF2 made the structures and vibrations, from starts that learned potentials proposed, and r²SCAN+rVV10, optB88-vdW and RPBE are single points on those structures. optB88-vdW is close kin to rev-vdW-DF2, so their agreement shows little. RPBE has no dispersion, so it binds large fragments too weakly, to the slab and to each other. A star marks what is adsorbed. Energies are electronic, with no zero-point energy unless they say so. PET-MAD ran with D3 dispersion. The slab is Nb27Si60, with its lowest 45 atoms held, in a cell of 1.53 nm² by 22.5 Å, with a dipole correction. Its k-mesh is 2×2 shifted for structures and 3×3 shifted for energies, which are extrapolated from a Gaussian smearing of 0.2 eV. Each energy had a search for lower electronic states. rev-vdW-DF2's also tested for a magnet, and the other methods have spin only where it found one. In a bond or a structure the slab's atoms are marked (s) and the layer's (l), and z is from the slab's highest atom under the layer alone. Atoms count as bonded within 1.22 times the sum of their covalent radii plus 0.1 Å, and hollows of different stacking aren't told apart. Wavenumbers are with the slab held still, so by the reduced mass the stretch of a bond to one of its atoms is too low, by up to about half where that atom is much the lighter. The layer is held still too, so the stretch of a heavy atom's bond to one of its light atoms can be several times too low. The layer's copies are spectators, and whatever the equation names is added to them. Every structure has that same count, which stay whole on the slab but are arranged anew, and its energy is taken against the layer alone, as its own search arranged it, which needn't be the lowest way. What is added can squeeze the spectators into the rest of a small cell, which can cost more than on a wide face at this coverage. Only a metal atom that is added, bare or in a complex, may bond to spectators, and not if one of its ligands is their like. Any other bond to one counts as another species, and so as another step. Whether such a layer would form, or last at a process's temperature, isn't tested here.", "the_layer_alone_in_rev-vdW-DF2": {"copies_by_their_bonds": {"O to 2 Si": 6, "O to 2 Nb and 1 Si": 6, "O to 1 Nb and 1 Si": 3, "O to 1 Nb and 2 Si": 3}, "it_rebuilds_the_face": "It moves atoms of the slab by up to about 1.2 Å."}, "known_errors": ["Against 9 binding energies of H, O and small molecules on Ru, Rh and Ir, derived from measurements, the mean absolute error was 0.33 eV (29% of the mean size) in rev-vdW-DF2, 0.49 (43%) in r²SCAN+rVV10, 0.33 (29%) in optB88-vdW and 0.29 (25%) in RPBE. In rev-vdW-DF2, all of them were too strong. RPBE's error is mostly that of NH₃ and two alkanes, which it binds too weakly or not at all. In rev-vdW-DF2, 7 differences between them of over 0.2 eV (0.61 on average) were 25% off, and 100% had the right sign. So rev-vdW-DF2 missed our pass mark (0.2 eV and 25%, with differences under 50% off and 85% right in sign). Trends between faces are barely tested. No measured case had a halogen, a precursor or a large ligand, or was on Mo or a compound.", "That check is of clean faces. Among spectators only two values were checked, water's binding among O on Ru and CO's barrier to burning among O on Rh (with 0.44 of a layer, against the measured 0.5), and the mean absolute error was 0.18 eV (20% of the mean size) in rev-vdW-DF2, 0.33 (37%) in r²SCAN+rVV10, 0.18 (21%) in optB88-vdW and 0.27 (30%) in RPBE. These are too few for a pass.", "A lower arrangement may exist. A fragment that is no step's reactant has seldom had such a start.", "Of 161 random states and tops on covered faces, a search twice as long from another seed found one lower by over 0.1 eV for 29 (18%), by 1.12 eV at most, and only a higher one for 25. It found one for 1 of the 2 that had none.", "In 14 random cases with no spin in the narrower cells, VASP's r²SCAN+rVV10 gave the saddles' heights over their two ends within 0.008 eV of this program's on average (1.0% of their mean size), and 0.04 eV at worst."], "search": "The learned potential PET-MAD relaxed 118 starts, and then 64 changes to the lowest. Some were set aside, as it bonded to a spectator (3 starts). Another learned potential relaxed the lowest again. DFT relaxed 5 of the proposed structures.", "reaction": "0.5 H2(g) → H*", "its_energy_eV": {"covered": {"rev-vdW-DF2": -0.22, "r²SCAN+rVV10": -0.26, "optB88-vdW": -0.19, "RPBE": -0.04, "range": "0.22 eV, 124% of their mean size (0.07 eV without RPBE)", "signs": "agree"}, "clean": {"rev-vdW-DF2": -0.45, "r²SCAN+rVV10": -0.54, "optB88-vdW": -0.42, "RPBE": -0.32}}, "rise_from_the_clean_face_eV": {"rev-vdW-DF2": 0.23, "r²SCAN+rVV10": 0.28, "optB88-vdW": 0.23, "RPBE": 0.28, "range": "0.05 eV, 20% of their mean size (0.05 eV without RPBE)", "signs": "agree"}, "in_rev-vdW-DF2": {"bonded": "H to 1 Nb and 1 Si", "bonded_on_the_clean_face": "H to 1 Nb and 1 Si", "bonds_to_the_slab_Å": {"H1–Si(s)": [1.64], "H1–Nb(s)": [1.93]}, "bader_charge_e": -0.61, "work_function_eV": {"the_layer_alone": 5.6, "with_it": 5.6}, "wavenumbers_cm-1": "640 1230 1317", "to_the_nearest_spectators_Å": ["H1–O(l) 2.40", "H1–O(l) 2.95", "H1–O(l) 3.34"], "structure_Å": "H1 0.00 0.00 -1.81; Nb(s) 0.48 -0.45 -3.63; Si(s) -1.14 1.19 -1.83; O(l) 0.01 -1.70 -0.11; O(l) 1.04 0.59 0.89; O(l) -2.32 -0.35 0.57"}, "notes_on_the_results": {"doubts": ["H*, with the layer, moves an atom of the slab by about 1.28 Å, so it doesn't simply lie on the face as that was cut."]}, "run_times": ["a search for a fragment's layers with the learned potential PET-MAD (123 atoms): 10,681 s on 16 vCPUs (AMD EPYC).", "anneals by molecular dynamics, and relaxations with a learned potential, and not DFT (105 atoms): 36 s on one shared H100.", "relaxations with a learned potential, and not DFT, 2 runs (105 to 106 atoms): 2 s each on one shared H100.", "rev-vdW-DF2 relaxation of a slab in our DFT code, 8 runs (105 to 106 atoms): 68 to 317 s each on 16 vCPUs (AMD EPYC, Intel Xeon).", "rev-vdW-DF2 single point on a slab in our DFT code, with a search for lower electronic states, 3 runs (105 to 106 atoms): 21 to 386 s each on 16 vCPUs (AMD EPYC).", "a search for a fragment's poses with the learned potential PET-MAD (88 atoms): 64 s on 16 vCPUs (AMD EPYC).", "a search for a fragment's poses among spectators with the learned potential PET-MAD (106 atoms): 670 s on 16 vCPUs (AMD EPYC).", "r²SCAN+rVV10 single point on a slab in our DFT code, with a search for lower electronic states, 2 runs (105 to 106 atoms): 190 to 365 s each on 16 vCPUs (AMD EPYC, Intel Xeon).", "optB88-vdW single point on a slab in our DFT code, with a search for lower electronic states, 2 runs (105 to 106 atoms): 57 to 171 s each on 16 vCPUs (AMD EPYC, Intel Xeon).", "RPBE single point on a slab in our DFT code, with a search for lower electronic states, 2 runs (105 to 106 atoms): 59 to 125 s each on 16 vCPUs (AMD EPYC, Intel Xeon).", "rev-vdW-DF2 force constants of an adsorbate by finite differences in our DFT code (106 atoms): 139 s on 16 vCPUs (Intel Xeon)."]}